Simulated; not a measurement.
{"formula": "SrYAgTe2Se", "space_group": "Cmcm", "property": "electric field gradients and quadrupole couplings", "method": {"name": "r²SCAN+rVV10", "program": "dft", "known_error": "In our tests on 74 crystals, 83 quadrupole couplings of various elements lay typically 10% from the measured ones, and within 25% four times in five, though small ones can be far off."}, "notes": ["The gradients are for atoms at rest. Vzz is the tensor's principal value of largest size. A coupling is the size of eQVzz/h, for the isotope's tabulated quadrupole moment Q (Stone, IAEA, INDC(NDS)-0833, 2021).", "Spin–orbit coupling is left out, which can move the gradients at and beside Te. In our tests it moved some heavy elements' by next to nothing, and Bi's in Bi₂Se₃ by over half.", "The remaining notes are on the crystal's structure and ground state.", "r²SCAN+rVV10 puts Cu's and Ag's filled d levels too high, so such a compound's gap is typically 0.6 to 1.1 eV too narrow, and can close.", "With spin–orbit coupling a gap in r²SCAN+rVV10 is usually too narrow, so it needn't be nearer the real one than the gap without."], "caution": "Some of these results are doubtful; see the notes after them.", "structure": {"cell": {"a": 4.375, "b": 14.471, "c": 10.811}, "sites": [["Ag", "4c", 0, 0.4767, 0.25], ["Sr", "4c", 0, 0.7384, 0.25], ["Y", "4a", 0, 0, 0], ["Te", "8f", 0, 0.3539, 0.0546], ["Se", "4c", 0, 0.0815, 0.25]], "relaxed_in": "r²SCAN+rVV10", "starting_structure": "a calculated one from the Open Quantum Materials Database"}, "values": {"sites": {"Ag": {"Vzz_1e21_V_per_m2": 0.82, "asymmetry": 0.97}, "Sr": {"Vzz_1e21_V_per_m2": -1.32, "asymmetry": 0.21, "Vzz_axis": "along a", "isotope": "87Sr", "quadrupole_coupling_size_MHz": 9.75, "highest_NQR_line_MHz": 1.62}, "Y": {"Vzz_1e21_V_per_m2": 1.61, "asymmetry": 0.98}, "Te": {"Vzz_1e21_V_per_m2": 13.0, "asymmetry": 0.11}, "Se": {"Vzz_1e21_V_per_m2": -7.65, "asymmetry": 0.78}}}, "ground_state": {"method": "r²SCAN+rVV10", "program": "dft", "energy_above_hull_meV_per_atom": 27, "magnetic_order": "none"}, "notes_on_the_results": {"notes": ["Where the asymmetry is near 1, Vzz's sign and axis say little."]}, "run_times": {"this_property": ["r²SCAN+rVV10 single point with electric field gradients (12 atoms, 120 k-points): 36 s on 4 vCPUs (AMD EPYC)."]}}